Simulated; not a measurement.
{"title": "A matched pair for the selective deposition of SiO₂: Si(OH)(OtBu)₃, with no inhibitor, on Mo(110) and on SiO₂", "precursor": "Si(OH)(OtBu)₃ [tris(tert-butoxy)(hydroxy)silane]", "series": ["Selective deposition: Si(OH)(OtBu)₃ [tris(tert-butoxy)(hydroxy)silane], with no inhibitor, on two surfaces. The first is each member in turn, and the second is amorphous SiO₂ with 4.1 OH per nm²", "Selective deposition: each precursor, with no inhibitor, on two surfaces. The first is bare Mo(110), and the second is amorphous SiO₂ with 4.1 OH per nm²"], "method": "Plane-wave PAW DFT, on periodic slabs. Learned potentials quenched any glass and proposed the poses and paths, and r²SCAN+rVV10 refined the lowest, so it gives the structures, bond lengths and charges. The other functionals' energies are single points on those structures, with hybrids only where the slab has a gap. A lower pose or path may exist, and only a few sorts of first reaction were searched.", "known_errors": "Such calculations failed our test of whether they predict a measured selectivity. A kinetic rule, which we fixed beforehand, turned their energies into a call of growth on one surface, on the other, or with no selectivity. It was right for 22 of 50 published cases (44%), where always saying “no selectivity” is right for 25. Of the 25 selective cases it got 6 and had 3 backwards, and it called 9 of the other 25 selective. Where all the functionals agreed it was right for 19 of 38. On 24 further cases it got 11, as does that same guess. This tests the slabs, the energies and that rule together, and says nothing of any one energy's accuracy. The simpler comparisons of rates that are given here weren't tested themselves, and neither they nor the methods' agreement should be read as a forecast of whether or where a film grows. Each surface is one small, ideal patch, which is taken to stay as it is. A rate is that of the most reactive site that was found, however scarce, so a face with few such sites can seem as reactive as one with many. Steps, grain boundaries, dirt, later reactions, the precursor's decomposition in the gas and the growth of nuclei are left out, so a ratio of first steps' rates isn't a film's selectivity. This method's transition states missed our check against measurements: r²SCAN+rVV10 put 18 of 19, mostly of small molecules on silicon and metals, lower against the gas than experiments do, and was off by 0.38 eV on average (76% of their mean size, or 3.7 decades in a rate at 250 °C), and rev-vdW-DF2 by 0.30 eV (59%). A second check judged r²SCAN+rVV10's mean errors by pass marks that we fixed beforehand. Its measurements are mostly of small molecules, and its desorptions mostly of weakly bound ones, near 200 K. The 55 free-energy barriers to desorption from metals were 22% off, mostly too high, which passes, but is no better than guessing one value for all (rev-vdW-DF2 was 30% off, mostly too low, and misses). Without Au and Ag r²SCAN+rVV10's error is 32%, which would miss. The 31 on bare oxides and graphite were 18% off, which passes (rev-vdW-DF2 was 29% off, and misses). The 20 prefactors of desorption were 1.5 decades off, mostly too high, which only just passes, but is no better than guessing one value for all. The 16 free-energy barriers to a first reaction on metals were 26% off, mostly too low, which misses (rev-vdW-DF2 was 26% off, mostly too low, and misses). The 14 free-energy barriers to a layer's decomposition on metals were 51% off, mostly too high, which misses, and is no better than guessing one value for all (rev-vdW-DF2 was 50% off, and misses). The worst was four times too high, in a perfect layer that left its fragments no free site, and 3 more layers gave no value. The 10 chances that a precursor reacts at a collision were 4.2 decades off, too high in 8, which misses, and is no better than guessing one value for all (rev-vdW-DF2 was 4.0 decades off, too high in 8, and misses). About half of those references are our estimates from the dose that saturates a face, whereas the calculation is for its best site. The 12 chances that H₂ or CH₄ reacts at a collision with a metal were 1.6 decades off, too high in 12, which passes (rev-vdW-DF2 was 1.0 decades off, too high in 10, and passes). The 43 full layers' densities were 27% off, which misses. On metals the outcome was right for 42 of 43 molecules that react on heating, and 18 of 27 that leave whole, which misses. Another 5 of its slowest cases hadn't ended. No rate was checked for a precursor of Mo, Ru or Hf, on a native oxide, or for any precursor on a layer. The SiO₂ slab isn't in its lowest form. The values here count from the slab as it was prepared, unless they say otherwise.", "definitions": "Energies are electronic ones, in eV, with no zero-point term. A binding energy, a top and a reaction energy count from the surface and the molecule apart, and are negative where they lie lower. A reaction's top is its highest saddle, or what stands in for one, and its products may lie higher still. Its barrier is that top above the whole molecule's bound state, as it's given. No barrier was searched between that state and the gas or a path's start, so the desorption barrier is taken as the binding's size. A reaction's values are those of the site where its path was followed, and its product may lie lower at another. A table of the fastest reaction's rates takes each method's own fastest at each temperature. A star marks what is bound to the surface, and ·H a molecule or ligand that has taken up a hydrogen.", "rates": {"about": "Rates are by transition-state theory, from each named method's energies on r²SCAN+rVV10's structures, with a value for each temperature. The spread is the range of the methods' logarithms. rev-vdW-DF2 and optB88-vdW are close kin, so their agreement shows little. Gases are ideal, with their translation, rigid rotation, symmetry number and spin. Calculated vibrations are r²SCAN+rVV10's harmonic ones, of the whole molecule and of the surface's light atoms that it engages. A small imaginary one counts as real, and any under 50 cm⁻¹ is raised to that. Estimated vibrations come from a rule of ours, which turns a gas's rigid motions into soft vibrations and is fitted to calculated ones, so their prefactors are only typical ones. On 919 calculated states, most of them outside that fit, it misses the free energy's thermal part by 12% on average (about 13-fold in a rate at 280 °C), and by far more with bulky ligands, so it's shifted to match a like calculated state where there is one. Every site is taken to cover 0.2 nm², to match the calculated one, to ignore its neighbours and to trap each molecule that strikes it while it's empty. Desorption follows from that by detailed balance. “At once” marks a constant over kT/h, about 10¹³ s⁻¹, where this theory fails and no spread is given. A reaction's rate is how fast an unreacted site is converted for good, if that were its only reaction. A product can fall back until its by-product leaves, or until a further step uses it up, which is assumed to take a second. Only the time that a site spends unreacted is counted, so a rate can exceed that step's. An H atom that splits off an arriving molecule on a metal is assumed not to return. The rate includes the wait for a molecule, so it can't exceed the collisions, and methods that all reach that limit may still differ on the barrier. Tunnelling, other conformers and a weakly bound molecule's free gliding are left out, so the spread isn't the whole error. These are single steps on an ideal face, and not rates of growth.", "celsius": [150, 250, 350], "pressures_Pa": {"precursor": 10}}, "surfaces": {"Mo(110)": {"is": "bare Mo(110)", "work_function_eV": {"r²SCAN+rVV10": 4.74}}, "SiO₂": {"is": "amorphous SiO₂ with 4.1 OH per nm²", "note": "This is one patch of 1.5 nm² of one glass, whose sites differ from each other and from other patches'. It has strained small rings, and hollows about 5 Å deep.", "slab's_band_edges_from_the_vacuum_eV": {"r²SCAN+rVV10": {"highest_filled": -8.15, "lowest_empty": -1.93}, "HSE06-D3(BJ)": {"highest_filled": -9.09, "lowest_empty": -1.75}}}}, "precursor_on_the_clean_surfaces": {"Mo(110)": {"cell": "1.12 nm², 64 atoms before the gas, 3×3 k-points and 540 eV", "doubts": ["Some of these results are doubtful; see the notes after them."], "whole_molecule": {"held_by": "2 bonds between its Si and the face's Mo and 4 bonds between its O and the face's Mo", "shortest_distances_Å": {"its Si to the face's Mo": 2.65, "its O to the face's Mo": 2.17}, "its_most_stretched_bond": "Si–O, by 23%", "bader_charge_of_the_bound_molecule_e": -1.06, "binding_energy_eV": {"r²SCAN+rVV10": -1.94, "rev-vdW-DF2": -1.59, "optB88-vdW": -1.7, "spread": "0.35 eV (18%)"}, "vibrations": "calculated", "desorption": {"log10_prefactor_per_second_at_250_C": 20.5, "log10_rate_constant_per_second": {"r²SCAN+rVV10": [-3.1, 1.4, 4.5], "rev-vdW-DF2": [1.0, 4.8, 7.3], "optB88-vdW": [-0.2, 3.8, 6.4], "spread": [4.1, 3.4, 2.8]}}}, "fastest_reaction_by_r²SCAN+rVV10_at_250_C": {"equation": "Si(OH)(OtBu)₃ → Si(OH)(OtBu)₂* + OtBu*", "doubts": ["Some of these results are doubtful; see the notes after them."], "sort": "scission of its Si–OtBu bond", "lengths_at_its_top_Å": {"Si–O, parting": 2.05}, "bader_charge_of_the_gas's_atoms_at_its_end_e": -1.3, "barrier_eV": {"r²SCAN+rVV10": 0.26, "rev-vdW-DF2": 0.19, "optB88-vdW": 0.18, "spread": "0.08 eV (31%)"}, "top_eV": {"r²SCAN+rVV10": -1.68, "rev-vdW-DF2": -1.4, "optB88-vdW": -1.51, "spread": "0.28 eV (17%)"}, "reaction_energy_eV": {"r²SCAN+rVV10": -3.23, "rev-vdW-DF2": -2.84, "optB88-vdW": -2.96, "spread": "0.39 eV (12%)"}, "vibrations": "calculated and estimated", "log10_prefactor_per_second_at_250_C": 12.6, "notes_on_the_results": {"doubts": ["On its path the molecule comes near its periodic image, so the values include that contact.", "Its reaction energy is that of a lower form of the product, to which no way was calculated."]}}, "log10_rate_of_the_fastest_reaction_per_site_per_second": {"r²SCAN+rVV10": [4.2, 4.2, 4.1], "rev-vdW-DF2": [4.2, 4.2, 4.1], "optB88-vdW": [4.2, 4.2, 4.1], "spread": [0.0, 0.0, 0.0]}, "other_reactions": [{"equation": "Si(OH)(OtBu)₃ → Si(OtBu)₃* + OH*", "doubts": ["Some of these results are doubtful; see the notes after them."], "r²SCAN+rVV10": {"top_eV": -1.9, "reaction_energy_eV": -2.72}, "notes_on_the_results": {"doubts": ["On its path the molecule comes near its periodic image, so the values include that contact.", "Its reaction energy is that of a lower form of the product, to which no way was calculated."]}}, {"equation": "Si(OH)(OtBu)₃ → C₁₂H₂₇O₄Si* + H*, by O–H scission", "doubts": ["Some of these results are doubtful; see the notes after them."], "r²SCAN+rVV10": {"top_eV": -1.59, "reaction_energy_eV": -3.62}, "notes_on_the_results": {"doubts": ["On its path the molecule comes near its periodic image, so the values include that contact.", "Its reaction energy is that of a lower form of the product, to which no way was calculated."]}}], "notes_on_the_results": {"doubts": ["The bound molecule comes within 2.5 Å of its periodic image, so its energy includes that contact.", "The bound molecule has a bond far longer than in the gas (Si–O, by 23%), so it's only loosely called whole."]}}, "SiO₂": {"cell": "1.45 nm², 101 atoms before the gas, 1×1 k-points and 540 eV", "whole_molecule": {"held_by": "2 hydrogen bonds between its O and the face's H", "shortest_distances_Å": {"its O to the face's H": 1.61}, "bader_charge_of_the_bound_molecule_e": 0.08, "binding_energy_eV": {"r²SCAN+rVV10": -1.54, "rev-vdW-DF2": -1.44, "optB88-vdW": -1.87, "HSE06-D3(BJ)": -1.63, "ωB97M-V": -1.57, "spread": "0.43 eV (28%)"}, "vibrations": "calculated", "desorption": {"log10_prefactor_per_second_at_250_C": 19.8, "log10_rate_constant_per_second": {"r²SCAN+rVV10": [2.5, 5.8, 8.0], "rev-vdW-DF2": [3.6, 6.7, 8.8], "optB88-vdW": [-1.4, 2.7, 5.4], "HSE06-D3(BJ)": [1.4, 4.9, 7.3], "ωB97M-V": [2.2, 5.6, 7.8], "spread": [5.0, 4.0, 3.4]}}}, "fastest_reaction_by_r²SCAN+rVV10_at_250_C": {"equation": "Si(OH)(OtBu)₃ → C₁₂H₂₇O₄Si* + H*, by O–H scission, opening one of the face's Si–O bonds", "doubts": ["Some of these results are doubtful; see the notes after them."], "sort": "scission of its O–H bond", "lengths_at_its_top_Å": {"O–H, parting": 1.16, "O–Si, parting": 1.85, "H–O, forming": 1.24, "O–Si, forming": 1.78}, "bader_charge_of_the_gas's_atoms_at_its_end_e": -0.14, "barrier_eV": {"r²SCAN+rVV10": 1.27, "rev-vdW-DF2": 1.26, "optB88-vdW": 1.32, "HSE06-D3(BJ)": 1.3, "ωB97M-V": 1.3, "spread": "0.06 eV (5%)"}, "top_eV": {"r²SCAN+rVV10": -0.26, "rev-vdW-DF2": -0.18, "optB88-vdW": -0.54, "HSE06-D3(BJ)": -0.33, "ωB97M-V": -0.26, "spread": "0.36 eV (138%)"}, "reaction_energy_eV": {"r²SCAN+rVV10": -1.61, "rev-vdW-DF2": -1.4, "optB88-vdW": -1.84, "HSE06-D3(BJ)": -1.61, "ωB97M-V": -1.69, "spread": "0.44 eV (27%)"}, "vibrations": "calculated", "log10_prefactor_per_second_at_250_C": 12.6, "notes_on_the_results": {"doubts": ["By r²SCAN+rVV10 at 250 °C its product mostly falls back, so its rate rests on the assumed further step, and would be higher if that is quicker.", "Its reaction energy is that of a lower form of the product, to which no way was calculated."]}}, "log10_rate_of_the_fastest_reaction_per_site_per_second": {"r²SCAN+rVV10": [-1.6, -2.0, -2.8], "rev-vdW-DF2": [-1.9, -3.7, -3.6], "optB88-vdW": [-2.2, -1.2, -0.5], "HSE06-D3(BJ)": [-2.0, -2.0, -2.6], "ωB97M-V": [-1.9, -1.3, -2.9], "spread": [0.6, 2.5, 3.1]}, "other_reactions": [{"equation": "O–H* + Si(OH)(OtBu)₃ → O–Si(OH)(OtBu)₂* + tBuOH", "r²SCAN+rVV10": {"top_eV": -0.19, "reaction_energy_with_the_by_product_in_the_gas_eV": -1.13}}, {"equation": "OH* + Si(OH)(OtBu)₃ → C₁₂H₂₇O₄Si* + H₂O", "r²SCAN+rVV10": {"top_eV": -0.05, "reaction_energy_with_the_by_product_in_the_gas_eV": -0.79, "the_same_with_the_product_settled_to_a_lower_form_which_the_rates_do_not_use_eV": -0.9}}, {"equation": "O–H* + Si(OH)(OtBu)₃ → O–Si(OtBu)₃* + H₂O", "r²SCAN+rVV10": {"top_eV": 0.05, "reaction_energy_with_the_by_product_in_the_gas_eV": -1.06}}]}}, "comparison": {"about": "These are calculated steps on ideal slabs, and no forecast of whether or where a film grows, even where the methods agree. A rule that we built on such steps called 22 of 50 published cases of selective deposition rightly (44%), where always saying “no selectivity” gets 25. What follows comes from the same states as the rates above. The precursor's uptake is how often an empty site gains it for at least a second. Where the bound molecule stays that long, every collision is assumed to count, less any that a calculated saddle before that state turns back. Otherwise it's the collisions times the chance of its likeliest reaction that leaves its central atom there. It has a range where a product can fall back or carry that atom off, or where the whole molecule, if it ignored its neighbours, would fill most sites but leaves within a second, as the further step that uses that state up takes a second or no time. Where r²SCAN+rVV10 has a by-product leave within that second, its calculated exit is the further step, and gives no range.", "log10_of_the_precursor's_uptake_on_Mo(110)_over_that_on_SiO₂": {"r²SCAN+rVV10": ["0.0 to 4.1", "4.7 to 6.1", "5.1 to 6.9"], "rev-vdW-DF2": ["0.0 to 5.4", "5.5 to 7.8", "5.8 to 7.7"], "optB88-vdW": [0.0, "0.0 to 3.9", "2.9 to 4.6"], "spread": [5.4, 5.5, 3.1]}, "at_250_C": "By r²SCAN+rVV10, on Mo(110) the precursor is taken up by reacting (Si(OH)(OtBu)₃ → Si(OH)(OtBu)₂* + OtBu*), at about 10^4 s⁻¹. On SiO₂ the precursor is taken up by reacting (Si(OH)(OtBu)₃ → C₁₂H₂₇O₄Si* + H*, by O–H scission, opening one of the face's Si–O bonds), at about 10^-2 s⁻¹, or at about 10^-1 s⁻¹ if that product, which can fall back, is used up at once. Its calculated uptake is at least tenfold faster on Mo(110) by r²SCAN+rVV10 and rev-vdW-DF2, but left undecided between the two by optB88-vdW. It's over 1 s⁻¹ on both by optB88-vdW."}, "run_times": {"about": "Measured hours of all the calculations that this pair draws on, most of which other records share. A card is a GPU.", "programs": ["dft", "dft", "PET-MAD-S 1.6.0", "simple-dftd3 1.7"], "r²SCAN+rVV10": {"core_hours": 1042.39}, "rev-vdW-DF2": {"core_hours": 58.19}, "optB88-vdW": {"core_hours": 48.24}, "HSE06-D3(BJ)": {"core_hours": 31.75}, "ωB97M-V": {"core_hours": 101.41, "card_hours": 0.01}, "searches, and other runs": {"core_hours": 310.37, "card_hours": 0.15}}}